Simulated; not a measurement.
{"formula": "Co2AlSi2", "space_group": "P-3m1", "property": "surface energy and work function", "of": {"face": "(0 1 -1 1)", "termination": "Si, with Co at 0.40 Å beneath it as cut"}, "method": {"name": "r²SCAN on a slab", "program": "dft", "known_error": "In our r²SCAN tests, work functions were 0.2 eV too low on average and up to 0.7 (37 faces of 16 crystals), and five elements' mean surface energies within 21% of measurement; compounds' are untested."}, "notes": ["The slab has no spin, so any moment that Co would take up at the face is left out.", "The surface stress is rough: in our test on one face of a metal, it went from 0.8 to 1.9 N/m with the mesh and the thickness.", "The slab is bare and stoichiometric. A learned potential (PET-OMat) chose its cut and starting positions, from which r²SCAN relaxed it. A reconstruction may have been missed, and no other thickness was tried.", "The remaining notes are on the crystal's structure and ground state.", "A real form can lie above another if it is made at high pressure or temperature. DFT can also misrank two forms, as r²SCAN puts rutile above anatase, and hcp Co above bcc.", "r²SCAN puts the magnetic metals Cr, Fe and Co too low in energy beside many of their compounds, so one that has been made can seem unstable, most of all where that element is among its competing phases."], "structure": {"cell": {"a": 3.894, "c": 4.583}, "sites": [["Co", "2d", "1/3", "2/3", 0.1618], ["Al", "1a", 0, 0, 0], ["Si", "2d", "1/3", "2/3", 0.6519]], "relaxed_in": "r²SCAN", "starting_structure": "a calculated one from the Materials Project", "slab": {"atoms": 30, "thickness_A": 16.3, "surface_cell": {"a": 3.89, "b": 6.01, "gamma": 108.9}}}, "values": {"surface_energy_J_per_m2": 1.82, "work_function_eV": 4.68, "tensile_surface_stress_averaged_over_directions_N_per_m": 1.4, "outer_atoms_move_out_from_slab_middle_A": {"Si": -0.32}}, "ground_state": {"method": "r²SCAN", "program": "dft", "energy_above_hull_meV_per_atom": 31, "magnetic_order": "none"}, "notes_on_the_results": {"notes": ["The cut breaks 18.1 Al–Si (2.76 Å), 18.1 Co–Si (2.34 to 2.40 Å), 9.0 Co–Al (2.37 Å), 9.0 Co–Co (2.69 Å) and 4.5 Si–Si (2.64 Å) bonds per nm², for the two new faces together.", "The remaining notes are on the crystal's structure and ground state.", "The crystal lies 31 meV per atom above another structure of this formula, one from our own calculations in space group P3m1."]}, "run_times": {"this_property": ["The learned potential PET-OMat, first guess at the structure, which DFT may not use (5 atoms): 10 s on 4 vCPUs (Intel Xeon).", "The learned potential PET-OMat, screening and relaxations of candidate slabs, 4 runs (at most 112 atoms): from 14 s (1 face) to 2.1 min (13 faces) on 16 vCPUs, summing to 3.2 min.", "r²SCAN relaxation in a fixed cell, 4 runs (cell with vacuum): from 8 s (15 atoms, 100 k-points, 4 steps) to 4.0 min (50 atoms, 40 k-points, 5 steps) on 16 vCPUs (AMD EPYC), summing to 6.8 min.", "r²SCAN single point, 4 runs: from 22 s (5 atoms, 2,940 k-points) to 2.2 min (5 atoms, 3,360 k-points) on 4 vCPUs, summing to 5.1 min.", "r²SCAN single point, 4 runs: from 31 s (10 atoms, 1,680 k-points) to 66 s (25 atoms, 168 k-points, cell with vacuum) on 16 vCPUs, summing to 3.4 min.", "Together these used 3.9 vCPU-hours.", "These runs were for 4 cuts of its faces together."]}}